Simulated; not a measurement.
{"formula": "MgBeS2", "space_group": "I-42d", "property": "Seebeck coefficient against doping and temperature", "of": {"carriers": "holes"}, "method": {"name": "Boltzmann equation at a constant relaxation time, on HSE06's bands with spin–orbit coupling, as our own script fitted them to its levels and r²SCAN's", "program": "The DFT code and BoltzTraP2 26.3.1", "known_error": "In our only tests with gaps over 1 eV in r²SCAN, on three oxides and TiCoSb, whose gaps reach 2.2 eV, it fell short of all 14 measured coefficients, typically by a third."}, "notes": ["BoltzTraP2 interpolated the bands from 159 k-points that symmetry leaves distinct, and misses further points near the edges by about 1 meV.", "Each mass is that of one parabolic band with as many holes and the same conductivity or Seebeck coefficient.", "The values without an axis are for grains of all orientations side by side.", "While one sign of carrier conducts, the coefficient depends on how the relaxation time changes with energy, and not on its length. The second set of values has scattering in proportion to the density of states, which in doped crystals missed measurements by more, nearly always falling short, and sometimes had the wrong sign.", "Doping only moves the Fermi level in the static crystal's bands, which is crude at 10²¹ per cm³. Phonon drag and polarons are left out, and whether the crystal can be so doped or so heated isn't calculated.", "The remaining notes are on the crystal's structure and ground state.", "The gap in r²SCAN is typically 20 to 30% too narrow, by our tests."], "structure": {"cell": {"a": 5.361, "c": 10.105}, "sites": [["Mg", "4a", 0, 0, 0], ["Be", "4b", 0, 0, 0.5], ["S", "8d", 0.2986, 0.25, 0.125]], "relaxed_in": "r²SCAN", "starting_structure": "a calculated one from the Alexandria database"}, "values": {"net_doping_per_cm3": [1e+18, 1e+19, 1e+20, 1e+21], "seebeck_coefficient_microvolt_per_K": {"300 K": [582, 388, 216, 90], "600 K": [715, 517, 324, 153], "900 K": [774, 576, 379, 193]}, "seebeck_coefficient_with_scattering_by_density_of_states_microvolt_per_K": {"300 K": [443, 253, 111, 47], "600 K": [599, 402, 219, 89], "900 K": [680, 482, 289, 124]}, "seebeck_coefficient_by_axis_microvolt_per_K": {"a": {"300 K": [587, 392, 216, 90], "600 K": [714, 516, 323, 152], "900 K": [774, 575, 378, 192]}, "c": {"300 K": [575, 382, 216, 91], "600 K": [715, 518, 325, 154], "900 K": [776, 578, 381, 194]}}, "conductivity_over_relaxation_time_1e18_per_ohm_m_s": {"300 K": [0.026, 0.25, 2.5, 23], "600 K": [0.023, 0.23, 2.3, 22], "900 K": [0.021, 0.21, 2.1, 20]}, "conductivity_over_relaxation_time_by_axis_1e18_per_ohm_m_s": {"a": {"300 K": [0.024, 0.24, 2.4, 22], "600 K": [0.022, 0.22, 2.2, 21], "900 K": [0.02, 0.2, 2.0, 19]}, "c": {"300 K": [0.028, 0.28, 2.6, 24], "600 K": [0.025, 0.25, 2.5, 23], "900 K": [0.023, 0.23, 2.2, 21]}}, "fermi_level_below_the_valence_band_top_eV": {"300 K": [-0.09, -0.03, 0.04, 0.16], "600 K": [-0.27, -0.15, -0.02, 0.13], "900 K": [-0.47, -0.29, -0.11, 0.09]}, "conductivity_mass_in_electron_masses": {"300 K": [1.1, 1.1, 1.1, 1.2], "600 K": [1.2, 1.2, 1.2, 1.3], "900 K": [1.4, 1.4, 1.4, 1.4]}, "seebeck_mass_in_electron_masses": {"300 K": [2.0, 2.0, 2.4, 3.2], "600 K": [2.8, 2.8, 2.9, 3.1], "900 K": [2.9, 2.9, 3.0, 3.0]}, "highest_power_factor_over_relaxation_time_1e10_W_per_m_K2_s": {"300 K": 18, "600 K": 51, "900 K": 73}, "doping_at_that_power_factor_per_cm3": {"300 K": 1e+21, "600 K": 1e+21, "900 K": 1e+21}, "seebeck_coefficient_at_that_power_factor_microvolt_per_K": {"300 K": 90, "600 K": 153, "900 K": 193}, "with_a_coefficient_of_at_least_100_microvolt_per_K": {"highest_power_factor_over_relaxation_time_1e10_W_per_m_K2_s": {"300 K": 18}, "doping_at_that_power_factor_per_cm3": {"300 K": 8e+20}, "seebeck_coefficient_at_that_power_factor_microvolt_per_K": {"300 K": 102}}, "gap_of_these_bands_eV": 4.16}, "ground_state": {"method": "r²SCAN", "program": "dft", "energy_above_hull_meV_per_atom": 63, "magnetic_order": "none"}, "notes_on_the_results": {"notes": ["The bands are r²SCAN's, corrected by a fit to HSE06's own levels at 56 k-points. Near the edges the fit misses a point that is left out of it by about 1 meV, on average.", "The bands have a gap of 4.16 eV, against a gap of 3.64 eV in r²SCAN with spin–orbit coupling.", "Within 0.3 eV of their top, the valence bands have maxima at Γ (one valley), at Γ (one valley, 0.06 eV lower) and at Γ (one valley, 0.14 eV lower).", "The highest power factor is sought among the dopings of 10¹⁷ to 10²¹ per cm³ that give the coefficient the carriers' own sign, and leave the Fermi level within 0.5 eV of the gap. At 300, 600 and 900 K it is still rising at one of those limits. At 300 K its coefficient is under 100 μV/K in size, so the carriers' own conduction of heat would leave a poor thermoelectric."]}, "run_times": {"this_property": ["r²SCAN+SOC single point with band energies, 3 runs (8 atoms, 75 k-points): from 7 s (bands at 30 k-points) to 13 s (bands at 79 k-points) on 16 vCPUs (AMD EPYC), summing to 30 s.", "r²SCAN+SOC single point with band energies, 2 runs (8 atoms, 75 k-points): 10 s (bands at 8 k-points) and 11 s (bands at 4 k-points) on 4 vCPUs (AMD EPYC).", "Gaussian-process model of a hybrid's correction to the bands, 3 runs: 1 to 2 s each on 4 vCPUs (AMD EPYC), summing to 5 s.", "HSE06+SOC single point with band energies, 2 runs (8 atoms, 32 k-points, light settings): 51 s (bands at 20 k-points) and 70 s (bands at 28 k-points) on 16 vCPUs (AMD EPYC).", "BoltzTraP2, band interpolation and Boltzmann transport (8 atoms, 16 bands, 159 irreducible k-points): 6 s on 4 vCPUs (AMD EPYC).", "BoltzTraP2, band interpolation and search for valleys (8 atoms, 16 bands, 159 irreducible k-points): 3 s on 4 vCPUs (AMD EPYC).", "Together these used 43 vCPU-minutes."]}}